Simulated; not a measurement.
{"formula": "Ba2AsP", "space_group": "Cm", "property": "electric field gradients and quadrupole couplings", "method": {"name": "r²SCAN+rVV10", "program": "dft", "known_error": "In our tests on 74 crystals, 83 quadrupole couplings of various elements lay typically 10% from the measured ones, and within 25% four times in five, though small ones can be far off."}, "notes": ["The gradients are for atoms at rest. Vzz is the tensor's principal value of largest size. A coupling is the size of eQVzz/h, for the isotope's tabulated quadrupole moment Q (Stone, IAEA, INDC(NDS)-0833, 2021). A site's number counts its element's sites in the structure's order."], "caution": "The crystal's structure or ground state is in some doubt; see the notes after the results.", "structure": {"cell": {"a": 11.347, "b": 4.523, "c": 5.01, "beta": 98.75}, "sites": [["Ba", "2a", 0, 0, 0], ["Ba", "2a", 0.2546, 0, 0.4571], ["As", "2a", 0.543, 0, 0.5574], ["P", "2a", 0.7149, 0, 0.8945]], "relaxed_in": "r²SCAN+rVV10", "starting_structure": "a calculated one from the Alexandria database"}, "values": {"sites": {"Ba1": {"Vzz_1e21_V_per_m2": 5.85, "asymmetry": 0.32, "isotope": "137Ba", "quadrupole_coupling_size_MHz": 33.4, "highest_NQR_line_MHz": 17.0}, "Ba2": {"Vzz_1e21_V_per_m2": 6.1, "asymmetry": 0.44, "isotope": "137Ba", "quadrupole_coupling_size_MHz": 34.8, "highest_NQR_line_MHz": 18.0}, "As": {"Vzz_1e21_V_per_m2": 27.2, "asymmetry": 0.03, "Vzz_axis": "towards a neighbouring P", "isotope": "75As", "quadrupole_coupling_size_MHz": 204, "highest_NQR_line_MHz": 102}, "P": {"Vzz_1e21_V_per_m2": 11.4, "asymmetry": 0.02}}}, "ground_state": {"method": "r²SCAN+rVV10", "program": "dft", "energy_above_hull_meV_per_atom": 64, "magnetic_order": "none"}, "notes_on_the_results": {"notes": ["By Löwdin's projections, As's p orbital along the axis of Vzz holds 0.96 electrons, and the two across it 1.40 each on average. These counts move charge from anions to cations, so they compare only between sites with like neighbours, and to about 0.03 electron. In our tests such counts followed large changes of a gradient, but not always those of about 10%.", "The remaining notes are on the crystal's structure and ground state.", "In r²SCAN+rVV10, a gap as narrow as this crystal's is often half the real one, or less."]}, "run_times": {"this_property": ["r²SCAN+rVV10 single point with electric field gradients (4 atoms, 360 k-points): 19 s on 4 vCPUs (AMD EPYC).", "r²SCAN+rVV10 single point (4 atoms, 360 k-points): 23 s on 4 vCPUs (AMD EPYC).", "Together these used 2.8 vCPU-minutes."]}}